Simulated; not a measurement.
{"series": "Loss of NMe2 from In(NMe2)2Z as a radical, in the gas", "what_changes": "the ligand Z, which stays", "about": "These values are gathered from the members' own records, and the series may have further members that aren't given here. A pair of members is compared in the methods that have both. The methods disagree on it if two put it in opposite orders, each by more than any stated margin, and it's otherwise too close to tell if one is within that margin. Signs are counted likewise. A percentage is null where the mean size is within the margin. Agreement between methods doesn't show that they're right.", "quantities": [{"quantity": "the reaction's enthalpy at 298 K, in kJ/mol", "methods_and_checks": ["Single points, in Gaussian bases, on PBE0-D3(BJ) structures, with shared vibrational and spin–orbit terms. CCSD(T) is in a triple-zeta basis, with MP2's correction to quadruple zeta. A member may never have been made. The check that follows covers only the members that are marked as within it. On 36 measured main-group bond enthalpies (nearly all to H, halogens or alkyls, and none of them to Ga or In), ωB97M-V is off by a mean of 10 kJ/mol (3.1%), and passes the marks that were set beforehand."], "members": [{"member": "InH(NMe2)2 (Z = H)", "ωB97M-V": 245.9, "PBE0-D3(BJ)": 229.2, "r²SCAN-D4": 214.2, "ωB97M(2)": 251.3, "CCSD(T)": 250.8}, {"member": "InMe(NMe2)2 (Z = Me)", "ωB97M-V": 243.9, "PBE0-D3(BJ)": 226.5, "r²SCAN-D4": 210.6, "ωB97M(2)": 249.0, "CCSD(T)": 248.2}, {"member": "InCl(NMe2)2 (Z = Cl)", "note": "In PBE0-D3(BJ), InCl(NMe2)2 keeps 1 stray imaginary mode, of up to 52i cm⁻¹, which pushing the atoms that way didn't remove.", "ωB97M-V": 220.4, "PBE0-D3(BJ)": 200.2, "r²SCAN-D4": 183.3, "ωB97M(2)": 233.6, "CCSD(T)": 223.2}, {"member": "In(NH2)(NMe2)2 (Z = NH2, amido)", "ωB97M-V": 236.0, "PBE0-D3(BJ)": 213.6, "r²SCAN-D4": 191.3, "ωB97M(2)": 242.1, "CCSD(T)": 239.7}, {"member": "In(NMe2)3 (Z = NMe2, dimethylamido)", "note": "The DFT code warned of In(NMe2)2 in CCSD(T) (large singles), so that method's value is less sure.", "ωB97M-V": 232.4, "PBE0-D3(BJ)": 206.3, "r²SCAN-D4": 180.1, "ωB97M(2)": 237.4, "CCSD(T)": 234.0}, {"member": "In(NMe2)2(OH) (Z = OH, hydroxo)", "note": "The DFT code warned of In(NMe2)(OH) in CCSD(T) (large singles), so that method's value is less sure.", "ωB97M-V": 227.6, "PBE0-D3(BJ)": 203.0, "r²SCAN-D4": 180.0, "ωB97M(2)": 234.5, "CCSD(T)": 232.4}, {"member": "In(NMe2)2(OiPr) (Z = OiPr, isopropoxo)", "ωB97M-V": 227.7, "PBE0-D3(BJ)": 202.5, "r²SCAN-D4": 178.8, "ωB97M(2)": 233.9, "CCSD(T)": 231.8}], "agreement": {"margin": 4.0, "all methods": {"on_each_member's_sign": {"agree": 7, "disagree": 0}, "on_each_pair's_order": {"agree": 13, "disagree": 1, "too_close_to_tell": 7}}, "PBE0-D3(BJ) against ωB97M-V": {"on_each_member's_sign": {"agree": 7, "disagree": 0}, "on_each_pair's_order": {"agree": 14, "disagree": 0, "too_close_to_tell": 7}, "mean_difference": -21.8, "mean_absolute_difference_as_percent_of_the_mean_size": 9.3, "mean_absolute_difference_in_changes_between_members_as_percent_of_their_mean_size": 41.1}, "r²SCAN-D4 against ωB97M-V": {"on_each_member's_sign": {"agree": 7, "disagree": 0}, "on_each_pair's_order": {"agree": 13, "disagree": 1, "too_close_to_tell": 7}, "mean_difference": -42.2, "mean_absolute_difference_as_percent_of_the_mean_size": 18.1, "mean_absolute_difference_in_changes_between_members_as_percent_of_their_mean_size": 88.2}, "ωB97M(2) against ωB97M-V": {"on_each_member's_sign": {"agree": 7, "disagree": 0}, "on_each_pair's_order": {"agree": 13, "disagree": 0, "too_close_to_tell": 8}, "mean_difference": 6.84, "mean_absolute_difference_as_percent_of_the_mean_size": 2.9, "mean_absolute_difference_in_changes_between_members_as_percent_of_their_mean_size": 24.7}, "CCSD(T) against ωB97M-V": {"on_each_member's_sign": {"agree": 7, "disagree": 0}, "on_each_pair's_order": {"agree": 16, "disagree": 0, "too_close_to_tell": 5}, "mean_difference": 3.74, "mean_absolute_difference_as_percent_of_the_mean_size": 1.6, "mean_absolute_difference_in_changes_between_members_as_percent_of_their_mean_size": 12.4}}}, {"quantity": "the length of the bond that breaks, in Å", "methods_and_checks": ["Relaxed in PBE0-D3(BJ), in the DFT code. On 33 measured gas-phase bond lengths, PBE0-D3(BJ) is off by a mean of 0.009 Å (0.5%), and passes the marks that were set beforehand."], "members": [{"member": "InH(NMe2)2 (Z = H)", "PBE0-D3(BJ)": 2.018}, {"member": "InMe(NMe2)2 (Z = Me)", "PBE0-D3(BJ)": 2.025}, {"member": "InCl(NMe2)2 (Z = Cl)", "PBE0-D3(BJ)": 1.996}, {"member": "In(NH2)(NMe2)2 (Z = NH2, amido)", "PBE0-D3(BJ)": 2.014}, {"member": "In(NMe2)3 (Z = NMe2, dimethylamido)", "PBE0-D3(BJ)": 2.021}, {"member": "In(NMe2)2(OH) (Z = OH, hydroxo)", "PBE0-D3(BJ)": 2.013}, {"member": "In(NMe2)2(OiPr) (Z = OiPr, isopropoxo)", "PBE0-D3(BJ)": 2.014}]}]}